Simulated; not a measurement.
{"formula": "Ho2HfS5", "space_group": "Pnma", "property": "lattice thermal conductivity", "of": {"temperature_K": 600}, "method": {"name": "the phonons' Boltzmann equation with three-phonon, four-phonon and isotope scattering, and wave-like tunnelling between branches, on forces from r²SCAN", "program": "Our DFT code, phono3py 4.13 and FourPhonon 1.3, with our own scripts for the force constants", "known_error": "In our test of r²SCAN near 300 K on 7 crystals with such strongly damped phonons, it was typically a factor of 1.4 from the measured value, and mostly too low."}, "notes": ["The crystal is taken as perfectly ordered, and any mixing of its elements on one kind of site, as in a solid solution, would usually lower the conductivity, and greatly if their masses differ widely.", "The conductivity is a mean over directions, for the perfect lattice as it is at 0 K, whether or not that survives to this temperature.", "The force constants were fitted to the forces in 46 randomly displaced supercells, with Born charges found by perturbation theory in our DFT code with r²SCAN.", "The strongest bonds set the cubic forces' share, which says little of a loosely held atom.", "The carriers' medians are weighted by the heat that each mode carries, and that of the free path needn't be the product of the other two. These medians follow whichever modes still carry the heat, so more scattering can raise them.", "Branches are counted from the lowest at each wavevector.", "The phonons' mesh has 245 wavevectors, and a listed mode's share of the heat is that of all its equivalent wavevectors together. The modes nearest Γ also stand for the longer waves that the mesh misses, so their shares, and those of the lowest frequencies, depend on the mesh.", "Tunnelling between branches is in the conductivity, and is left out of the shares of the heat and of the medians.", "The 4f levels of Ho, which scatter phonons and hold heat in a real crystal, are left out.", "Wavevectors q are in the reciprocal axes of the conventional cell.", "Our tests of these vibrations against measurement had no crystal with a partly filled 4f shell in the core.", "The values leave out spin–orbit coupling.", "The remaining notes are on the crystal's structure and ground state.", "Ho is calculated as trivalent, with its 4f electrons held in the core, so their moment and levels are left out. Its PAW file is pslibrary's, regenerated with an added f projector that was set by agreement with VASP.", "The gap in r²SCAN is typically 20 to 30% too narrow, by our tests.", "The ground state's values with spin–orbit coupling are our DFT code's without it, plus the changes that VASP finds in r²SCAN, since our DFT code can't add it with our PAW files that hold 4f electrons in the core."], "caution": "Some of these results are doubtful; see the notes after them.", "structure": {"cell": {"a": 11.51, "b": 7.686, "c": 7.224}, "sites": [["Ho", "8d", 0.179, 0.0028, 0.0204], ["Hf", "4c", 0.4949, 0.25, 0.0754], ["S", "4c", 0.2076, 0.25, 0.3092], ["S", "4c", 0.319, 0.25, 0.8311], ["S", "4c", 0.4968, 0.25, 0.448], ["S", "8d", 0.0947, 0.0359, 0.6601]], "relaxed_in": "r²SCAN", "starting_structure": "a calculated one from the Materials Project"}, "values": {"conductivity_W_per_m_K": 1.6, "conductivity_by_axis_W_per_m_K": {"a": 1.4, "b": 1.8, "c": 1.8}, "isotopically_pure_conductivity_W_per_m_K": 1.7, "conductivity_in_100_nm_grains_W_per_m_K": 1.3, "conductivity_by_axis_within_one_100_nm_grain_W_per_m_K": {"a": 1.1, "b": 1.4, "c": 1.4}, "frequency_below_which_heat_is_carried_in_100_nm_grains_cm-1": {"50%": 49, "90%": 126}, "percent_of_heat_by_the_lowest_three_branches_in_100_nm_grains": 63, "lattice_thermal_diffusivity_mm2_per_s": 0.81, "isochoric_heat_capacity_MJ_per_m3_K": 2.03, "heat_carriers": {"median_free_path_nm": 21, "median_speed_km_per_s": 2.4, "median_lifetime_ps": 7.8, "percent_of_heat_capacity_that_carries_half_the_heat": 0.51}, "frequency_below_which_heat_is_carried_cm-1": {"50%": 41, "90%": 109}, "percent_of_heat_by_frequency_cm-1": {"0 to 20": 10, "20 to 40": 35, "40 to 60": 27, "60 to 80": 11, "80 to 100": 5, "100 to 120": 4, "120 to 140": 2, "140 to 160": 1, "160 to 180": 0, "180 to 200": 0, "over 200": 5}, "percent_of_heat_by_branch": {"1": 24, "2": 23, "3": 24, "4": 3, "5": 3, "6": 0, "7 to 96": 22}, "modes_that_carry_the_most_heat": [{"branch": 3, "at": "q = (0, 1/7, 0)", "equivalent_wavevectors": 2, "frequency_cm-1": 31, "speed_km_per_s": 4.9, "lifetime_ps": 28, "percent_of_heat": 5.0}, {"branch": 3, "at": "q = (1/5, 0, 0)", "equivalent_wavevectors": 2, "frequency_cm-1": 26, "speed_km_per_s": 4.2, "lifetime_ps": 27, "percent_of_heat": 3.2}, {"branch": 3, "at": "q = (0, 0, 1/7)", "equivalent_wavevectors": 2, "frequency_cm-1": 31, "speed_km_per_s": 4.6, "lifetime_ps": 17, "percent_of_heat": 2.9}, {"branch": 3, "at": "q = (1/5, 1/7, 0)", "equivalent_wavevectors": 4, "frequency_cm-1": 41, "speed_km_per_s": 4.6, "lifetime_ps": 11, "percent_of_heat": 2.8}, {"branch": 3, "at": "q = (1/5, 0, 1/7)", "equivalent_wavevectors": 4, "frequency_cm-1": 40, "speed_km_per_s": 4.1, "lifetime_ps": 12, "percent_of_heat": 2.5}, {"branch": 2, "at": "q = (1/5, 1/7, 1/7)", "equivalent_wavevectors": 8, "frequency_cm-1": 29, "speed_km_per_s": 2.6, "lifetime_ps": 16, "percent_of_heat": 2.5}, {"branch": 2, "at": "q = (1/5, 0, 0)", "equivalent_wavevectors": 2, "frequency_cm-1": 16, "speed_km_per_s": 2.8, "lifetime_ps": 47, "percent_of_heat": 2.4}, {"branch": 3, "at": "q = (0, 1/7, 1/7)", "equivalent_wavevectors": 4, "frequency_cm-1": 44, "speed_km_per_s": 4.5, "lifetime_ps": 8.7, "percent_of_heat": 2.3}], "heat_capacity_weighted_anharmonic_linewidth_percent_of_frequency": 4.2, "cubic_forces_at_classical_thermal_displacements_percent_of_harmonic": 22, "four_phonon_percent_of_heat_carrying_phonons_scattering": 7, "tunnelling_percent_of_conductivity": 20}, "ground_state": {"method": "r²SCAN", "program": "our DFT code", "energy_above_hull_meV_per_atom": 15, "magnetic_order_without_4f_moments": "none"}, "notes_on_the_results": {"notes": ["The conductivity would be 6% higher without four-phonon scattering, and unchanged in the relaxation-time approximation.", "Our own correction for the longest sound waves, which phono3py's mesh samples poorly, gives 13% of the conductivity.", "The grains' walls are taken to scatter every phonon. The conductivity in grains includes 0.33 W/(m K) of tunnelling, which was calculated again with the walls' scattering added to the modes' widths. The values by axis within one grain include tunnelling.", "Tunnelling isn't calculated again for the mean values without four-phonon scattering and with one isotope of each element, but is held at 0.33 W/(m K).", "By the fitted force constants, the lowest optical mode at Γ is 60 cm⁻¹, with 85% of its kinetic energy on Ho and 11% on S; and the lowest mode of the waves that double the cell, at q = (1/2, 0, 0), is 37 cm⁻¹, moving the atoms mostly along b, with 55% of its kinetic energy on Ho, 25% on Hf and 20% on S. Under 40 cm⁻¹ the fit can be off by tens of cm⁻¹, and can hide a weak instability. A mode can be low because its atoms are heavy, so these shares needn't show which atom is held most loosely.", "At 600 K its phonons are strongly damped. Heat then also shifts their frequencies, which is left out, and can change the value by a third or more.", "A separate calculation of its harmonic spectrum, by frozen waves, found no imaginary mode at its own wavevectors."]}, "run_times": {"this_property": ["Drawing of randomly displaced supercells: 3 s on 4 vCPUs (Intel Xeon).", "Our DFT code, r²SCAN single point, 50 runs: from 21 s (96 atoms, 4 k-points) to 1.7 min (160 atoms, 6 k-points) on 16 vCPUs, summing to 39 min.", "Our DFT code, r²SCAN DFPT permittivity and Born charges with their ground state (32 atoms, 24 k-points, 144-point k-mesh for the field's response in a reduced basis): 8.3 min on 16 vCPUs (AMD EPYC).", "phono3py and FourPhonon, phonon Boltzmann transport with three-phonon scattering and randomly sampled four-phonon processes, after a fit of force constants to given forces (32 atoms, 245 three-phonon q-points): 9.0 min on 16 vCPUs (AMD EPYC).", "Together these used 15 vCPU-hours."]}}